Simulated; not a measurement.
{"formula": "HfZr2Sn2", "space_group": "P4/mbm", "property": "Mössbauer parameters", "of": {"nucleus": "119Sn"}, "method": {"name": "r²SCAN", "program": "dft", "known_error": "In our tests its isomer shifts missed 27 measured ones by 0.12 mm/s on average, and its splittings were typically a quarter off, and too large for tin(II)."}, "notes": ["The parameters are for atoms at rest. Velocities are for the γ ray of 23.87 keV. The splitting has the sign of eQVzz, for the excited level's tabulated quadrupole moment Q of −132 mb (Stone, IAEA, INDC(NDS)-0833, 2021).", "The isomer shift is against CaSnO₃ or SnO₂, from the density at the nucleus by a straight line that is fitted to the measured shifts of 27 sites. How well it ranks similar crystals hasn't been tested.", "Spin–orbit coupling is left out, which can move the gradients at and beside Hf and Sn. In our tests it moved some heavy elements' by next to nothing, and Bi's in Bi₂Se₃ by over half."], "structure": {"cell": {"a": 7.61, "c": 3.893}, "sites": [["Hf", "2a", 0, 0, 0], ["Zr", "4h", 0.1669, 0.6669, 0.5], ["Sn", "4g", 0.3645, 0.8645, 0]], "relaxed_in": "r²SCAN", "starting_structure": "a calculated one from the Alexandria database"}, "values": {"sites": {"Sn": {"isomer_shift_mm_per_s": 1.69, "quadrupole_splitting_mm_per_s": -0.78, "Vzz_1e21_V_per_m2": 9.1, "asymmetry": 0.41, "Vzz_axis": "at right angles to c (towards a neighbouring Sn)"}}}, "ground_state": {"method": "r²SCAN", "program": "dft", "energy_above_hull_meV_per_atom": 63, "magnetic_order": "none"}, "notes_on_the_results": {"notes": ["By Löwdin's projections, Sn's valence shell holds 1.28 s and 3.10 p electrons, of which the p orbital along the axis of Vzz holds 0.93 electrons, and the two across it 1.08 each on average. These counts move charge from anions to cations, so they compare only between sites with like neighbours, and to about 0.03 electron. In our tests an imbalance of under 0.2 electron followed the gradient poorly. In a few test crystals an s electron was worth about +3.6 mm/s of shift, and a p electron −0.4."]}, "run_times": {"this_property": ["r²SCAN single point with electric field gradients (10 atoms, 1,782 k-points): 24 s on 16 vCPUs (Intel Xeon).", "r²SCAN single point with electric field gradients (10 atoms, 792 k-points): 29 s on 4 vCPUs (AMD EPYC).", "r²SCAN single point (10 atoms, 400 k-points): 27 s on 4 vCPUs (AMD EPYC).", "Together these used 10 vCPU-minutes."]}}